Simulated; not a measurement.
{"formula": "CrRu2", "space_group": "Cm", "property": "plasma frequency and Fermi velocity", "method": {"name": "r²SCAN", "program": "The DFT code and BoltzTraP2 26.3.1", "known_error": "In our tests on 28 metals, its plasma frequencies missed the measured ones by 13% in the median and were mostly too high, most of all in the magnets Fe and FeSn, at 1.7 and 2.6 times the measured."}, "notes": ["BoltzTraP2 interpolated the bands from 10744 irreducible k-points. The sums over the Fermi surface are at 300 K, without spin–orbit coupling. The plasma frequency is Drude's, unscreened. All electrons are taken to have one mean free path λ, which isn't calculated. Correlations that make electrons heavier are left out.", "These are the figures of the magnetic order that is given, and can change much with that order.", "The remaining notes are on the crystal's structure and ground state.", "r²SCAN puts the magnetic metals Cr, Fe and Co too low in energy beside many of their compounds, so one that has been made can seem unstable, most of all where that element is among its competing phases.", "r²SCAN can give a metal moments that are too large, or that the real one lacks, and can choose the wrong order."], "caution": "The crystal's structure or ground state is in some doubt; see the notes after the results.", "values": {"plasma_frequency_eV": 3.1, "rms_fermi_velocity_1e5_m_per_s": 2.44, "resistivity_times_mean_free_path_1e-16_ohm_m2": 13.8, "lowest_plasma_frequency_eV": 2.46, "highest_plasma_frequency_eV": 3.76, "resistivity_times_mean_free_path_along_best_axis_1e-16_ohm_m2": 9.35, "resistivity_times_mean_free_path_along_worst_axis_1e-16_ohm_m2": 21.2}, "structure": {"cell": {"a": 9.698, "b": 2.697, "c": 6.307, "beta": 103.65}, "sites": [["Cr", "2a", 0, 0, 0], ["Cr", "2a", 0.3283, 0, 0.6585], ["Ru", "2a", 0.0549, 0, 0.6089], ["Ru", "2a", 0.3869, 0, 0.2748], ["Ru", "2a", 0.665, 0, 0.3313], ["Ru", "2a", 0.7204, 0, 0.9396]], "relaxed_in": "r²SCAN", "starting_structure": "a calculated one from the Alexandria database"}, "ground_state": {"method": "r²SCAN", "program": "dft", "energy_above_hull_meV_per_atom": 79, "magnetic_order": "antiferromagnetic"}, "notes_on_the_results": {"notes": ["The plasma frequency is 3.76 eV along b, 2.95 at 22° from the normal to the ab plane and 2.46 at 6° from [10−1], with a root mean square of 3.10. On their own k-mesh, these sums have 0.83 states per eV and atom at the Fermi level.", "The resistivity times λ is 9.35 × 10⁻¹⁶ Ω m² along b, 15.8 at 25° from the normal to the ab plane and 21.2 at 3° from [10−1], with a harmonic mean of 13.8.", "The remaining notes are on the crystal's structure and ground state.", "In its magnetic order, a distortion shifts atoms by up to 0.02 Å, which is averaged out in the structure that is given."]}, "run_times": {"this_property": ["r²SCAN single point with band energies, 76 runs (24 atoms, 288 k-points, spin-polarised): from 2.1 min (bands at 160 k-points) to 11 min (bands at 255 k-points) on 16 vCPUs, summing to 5.4 h.", "BoltzTraP2, band interpolation and Boltzmann transport, 4 runs (24 atoms): from 4 s (34 bands, 76 irreducible k-points) to 12 s (36 bands, 1,365 irreducible k-points) on 4 vCPUs (AMD EPYC), summing to 26 s.", "BoltzTraP2, band interpolation and Boltzmann transport, 2 runs (24 atoms, 36 bands): 53 s (3,818 irreducible k-points) and 6.0 min (10,744 irreducible k-points) on 32 vCPUs (Intel Xeon).", "Together these used 91 vCPU-hours."]}}